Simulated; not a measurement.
{"material": "amorphous Al₂O₃", "defect": "interstitial H", "method": "These results are calculated by density functional theory, in the hybrid HSE06 unless a key names another functional. The film is modelled by 6 periodic cells, with no surface, which were chosen from 8 for a low energy and a wide gap. First the learned potential PET-MAD-S 1.6 quenched them from the melt at about 60 K/ps, with springs to keep hot anions from pairing. r²SCAN then aged each by keeping whichever of over 100 local disturbances lowered it, and r²SCAN+rVV10 relaxed it to zero stress. Plain r²SCAN then relaxed its atoms once more. Each site is a random hollow of a cell. The film only relaxes about the defect, and isn't melted or annealed with it, so an impurity that was there during growth may be bonded otherwise. The search can move the defect by a bond or more, and to another place at each charge. Our plane-wave PAW DFT code relaxed each charge at fixed volume and spin, first in r²SCAN (500 eV) from distorted starts and from the neighbouring charges' structures, and then in HSE06 (450 eV) from the best of those, at the k-point (¼, ¼, ¼), with Γ too for the band edges. Spin–orbit coupling and zero-point motion are left out. Charged cells have Kumagai and Oba's correction, and vertical levels that of Gake et al., both in our own code, with the film's dielectric constants from perturbation theory in r²SCAN, at Γ in one to three of its cells.", "known_error": "In our tests, mostly on vacancies, H and main-group guests in oxides and nitrides, a site's thermodynamic level in HSE06 moved by 0.05 eV in VASP at the same structures (root mean square), by 0.2 in a cell four times as large, and by 0.2 with 60% more starts, which moved a mean of six sites by 0.1. Most hardly moved, and a few by 1 eV or more. Those starts moved HSE06's vertical levels by 0.4 eV, and formation energies in both HSE06 and r²SCAN by 0.2, apart from two sites in Si₃N₄. Where we compared them, HSE06's gaps of such cells lay from about 1.5 eV under measured ones (SiO₂ and AlN) to about 1 over (Nb₂O₅), so whether a level near an edge is in a real film's gap isn't settled.", "check_against_measurements": "In HSE06, eleven vertical levels in amorphous oxides were 0.9 eV from measured absorption, photoemission and detrapping energies (root mean square), which misses our bar of 0.6, though an absorption also has the attraction that these leave out. The error in a change was 1.2 eV, against 2.1 for predicting none. HSE06's thermodynamic levels in two silicate glasses failed against redox potentials in melts: under 80% of pairs were in order, and changes were worse than predicting none. A melt compensates each charge and these cells don't, and the errors follow the defect's charge, by about 1 eV for each unit.", "definitions": "A level is the Fermi level at which two relaxed charges are equal in energy, whatever barrier lies between them. A vertical level keeps the atoms of its first charge, and has no attraction between electron and hole. Each method's edges are its own highest filled and lowest empty levels of the same cell with nothing added. They can be tail states, and they and the film's own traps can lie on the miscoordinated atoms that a fast quench leaves. U is the level at which a charge gains an electron less that at which it loses one. It is given only at sites where every carrier is on or beside the defect, so its mean needn't be the difference of the mean levels. A carrier counts as spread if under about half of it lies in a sphere of 15 atoms' volume. So small a cell can't hold a shallow, hydrogen-like state. A state with no unpaired electron is spin-restricted. Each method has its own state of each charge, which is the lowest that it found, except that one with a spread carrier has to be 0.7 eV lower to count, and one with a carrier trapped elsewhere 0.5 eV. Charges that weren't tried can be lower, as the film itself can trap further carriers. A bond is any contact within 0.45 Å of the covalent radii's sum that no third atom bridges at over 80°. Formation energies have the Fermi level at the method's own valence edge, and exchange atoms with H₂ molecules. They leave out what the glass itself gained, where undoing the defect shows a gain. An atom's spin or share is that in its Voronoi cell.", "charges_tried": ["+1", "0", "−1"], "site": "1 of 12", "place_angstrom": [5.81, 8.21, 4.49], "the_host_cells_atoms_by_number_of_bonds_in_r2scan": {"Al": {"4": 16, "5": 25, "6": 3}, "O": {"3": 57, "4": 9}}, "structure_before_relaxing_made_from_the_r2scan_host": {"lattice_angstrom": [[10.449, 0.259, -0.019], [0.262, 10.756, 0.165], [-0.018, 0.166, 10.526]], "positions_angstrom": {"Al1": [6.58, 10.98, 6.12], "Al2": [1.52, 3.31, 2.31], "Al3": [10.37, 10.93, 10.51], "Al4": [8.77, 9.14, 6.63], "Al5": [0.96, 8.06, 4.69], "Al6": [7.98, 6.15, 5.68], "Al7": [7.41, 5.79, 0.95], "Al8": [1.61, 1.05, 4.25], "Al9": [8.69, 9.91, 3.99], "Al10": [6.87, 8.11, 9.58], "Al11": [3.22, 6.97, 6.41], "Al12": [0.59, 3.12, 9.96], "Al13": [7.49, 10.69, 8.89], "Al14": [1.97, 8.17, 0.34], "Al15": [7.81, 3.78, 6.49], "Al16": [9.69, 1.61, 2.25], "Al17": [3.84, 7.44, 8.91], "Al18": [6.01, 8.2, 6.85], "Al19": [8.77, 5.45, 8.91], "Al20": [4.64, 2.1, 4.0], "Al21": [2.36, 0.94, 8.54], "Al22": [9.95, 7.95, 9.27], "Al23": [9.3, 7.01, 3.03], "Al24": [0.28, 5.63, 0.72], "Al25": [6.92, 1.86, 1.5], "Al26": [3.53, 3.02, 10.41], "Al27": [8.29, 2.46, 8.82], "Al28": [2.07, 0.73, 1.0], "Al29": [0.48, 2.52, 6.94], "Al30": [1.43, 8.69, 7.69], "Al31": [2.34, 6.33, 3.1], "Al32": [4.79, 7.46, 1.51], "Al33": [3.37, 9.71, 3.6], "Al34": [5.03, 2.28, 7.23], "Al35": [3.55, 10.23, 6.75], "Al36": [7.92, 4.07, 3.42], "Al37": [2.69, 4.0, 5.0], "Al38": [4.94, 5.2, 5.42], "Al39": [5.03, 4.35, 2.28], "Al40": [3.0, 4.25, 7.91], "Al41": [9.11, 1.53, 5.36], "Al42": [6.05, 3.78, 9.64], "Al43": [5.94, 10.16, 3.1], "Al44": [8.3, 9.64, 1.15], "O45": [1.94, 4.58, 3.37], "O46": [7.37, 9.26, 7.85], "O47": [2.87, 2.28, 4.47], "O48": [5.61, 1.81, 5.51], "O49": [8.24, 3.07, 4.85], "O50": [7.26, 5.09, 9.97], "O51": [0.45, 1.38, 5.6], "O52": [5.01, 6.96, 5.99], "O53": [10.07, 8.86, 7.75], "O54": [2.48, 8.13, 3.67], "O55": [6.75, 4.95, 2.36], "O56": [8.8, 0.74, 9.12], "O57": [8.7, 5.3, 7.07], "O58": [3.09, 5.77, 5.11], "O59": [8.58, 5.74, 4.06], "O60": [0.42, 1.44, 0.49], "O61": [3.13, 1.2, 10.1], "O62": [4.38, 0.35, 3.52], "O63": [6.9, 3.4, 7.97], "O64": [2.2, 10.81, 2.81], "O65": [1.96, 10.34, 7.85], "O66": [0.55, 2.14, 3.14], "O67": [9.4, 3.76, 9.33], "O68": [7.03, 10.84, 1.94], "O69": [7.63, 7.79, 6.01], "O70": [8.44, 10.92, 6.26], "O71": [6.68, 4.94, 5.61], "O72": [0.93, 1.95, 8.52], "O73": [2.21, 3.86, 9.5], "O74": [0.57, 3.97, 1.0], "O75": [9.1, 6.2, 1.45], "O76": [1.55, 7.63, 6.25], "O77": [3.39, 8.48, 7.52], "O78": [3.28, 6.01, 8.01], "O79": [5.64, 2.51, 2.51], "O80": [9.16, 0.23, 1.28], "O81": [1.66, 3.81, 6.61], "O82": [7.11, 9.7, 10.31], "O83": [8.29, 7.22, 9.16], "O84": [4.59, 4.06, 4.02], "O85": [6.38, 7.2, 0.72], "O86": [4.09, 6.06, 2.31], "O87": [1.51, 6.75, 1.33], "O88": [4.86, 3.98, 0.5], "O89": [5.26, 9.76, 6.36], "O90": [4.51, 3.19, 8.81], "O91": [9.11, 2.58, 7.05], "O92": [0.46, 6.75, 3.66], "O93": [5.56, 7.6, 8.55], "O94": [9.7, 9.16, 10.57], "O95": [8.35, 2.8, 2.16], "O96": [4.81, 8.87, 2.59], "O97": [3.57, 1.15, 7.28], "O98": [8.56, 8.64, 2.68], "O99": [4.19, 3.9, 6.51], "O100": [6.98, 2.36, 10.28], "O101": [3.71, 7.99, 10.61], "O102": [1.62, 10.07, 10.91], "O103": [6.21, 0.95, 7.76], "O104": [2.65, 10.26, 5.2], "O105": [9.19, 0.72, 3.74], "O106": [2.79, 2.45, 1.48], "O107": [7.01, 10.05, 4.48], "O108": [9.82, 9.03, 5.05], "O109": [10.35, 6.18, 9.54], "O110": [1.44, 7.9, 9.27], "H111": [5.81, 8.21, 4.49]}}, "gap_in_hse06_ev": 5.67, "gap_in_r2scan_ev": 4.57, "levels": [{"charges": "+1/0", "above_valence_edge_in_hse06_ev": 5.59, "below_conduction_edge_in_hse06_ev": 0.08, "above_valence_edge_in_r2scan_ev": 4.47}, {"charges": "0/−1", "above_valence_edge_in_hse06_ev": 2.62, "below_conduction_edge_in_hse06_ev": 3.06, "above_valence_edge_in_r2scan_ev": 1.84}, {"charges": "+1/−1", "above_valence_edge_in_hse06_ev": 4.1, "below_conduction_edge_in_hse06_ev": 1.57, "above_valence_edge_in_r2scan_ev": 3.16}], "vertical_levels": [{"from_charge": "0", "to_charge": "−1", "above_valence_edge_in_hse06_ev": 4.98, "below_conduction_edge_in_hse06_ev": 0.69}, {"from_charge": "−1", "to_charge": "0", "above_valence_edge_in_hse06_ev": 0.35, "below_conduction_edge_in_hse06_ev": 5.32}], "u_by_charge_in_hse06_ev": {"0": -2.98}, "states_in_hse06": [{"charge": "+1", "unpaired_electrons": 0, "carriers": "on or beside the defect", "lowest_of_the_charges_tried_at_fermi_levels": "below 4.10 eV", "formation_energy_in_hse06_ev": -3.22, "formation_energy_in_r2scan_ev": -2.23, "correction_included_in_hse06_ev": 0.2, "bonds_of_the_added_H": "O at 0.98 Å", "unpaired_electrons_tried_in_either_method": [0], "starts": {"HSE06": 1, "r²SCAN": 23}, "largest_force_ev_per_angstrom": 0.017, "relaxed_positions_of_atoms_that_moved_over_0.15_angstrom": {"Al6": [7.87, 6.25, 5.81], "Al23": [9.36, 7.16, 3.0], "Al25": [7.12, 1.59, 1.35], "Al36": [7.37, 3.37, 3.25], "Al39": [4.96, 4.56, 2.26], "O59": [8.32, 6.25, 4.08], "O68": [6.96, 10.69, 1.89], "O69": [7.57, 7.87, 6.12], "O79": [6.03, 2.33, 2.7], "O80": [8.98, 0.36, 1.13], "O88": [4.92, 3.88, 0.6], "O95": [8.4, 2.72, 1.99], "O98": [8.67, 8.76, 2.67], "O100": [6.98, 2.24, 10.19], "H111": [7.58, 5.82, 3.58]}}, {"charge": "0", "unpaired_electrons": 1, "carriers": "on or beside the defect", "formation_energy_in_hse06_ev": 2.37, "formation_energy_in_r2scan_ev": 2.24, "bonds_of_the_added_H": "none", "atoms_with_most_spin": [{"atom": "H111", "spin": 0.85}], "unpaired_electrons_tried_in_either_method": [1], "starts": {"HSE06": 1, "r²SCAN": 33}, "largest_force_ev_per_angstrom": 0.009, "relaxed_positions_of_atoms_that_moved_over_0.15_angstrom": {"H111": [6.21, 7.17, 3.75]}}, {"charge": "−1", "unpaired_electrons": 0, "lowest_of_the_charges_tried_at_fermi_levels": "above 4.10 eV", "formation_energy_in_hse06_ev": 4.99, "formation_energy_in_r2scan_ev": 4.08, "correction_included_in_hse06_ev": 0.23, "bonds_of_the_added_H": "Al at 1.68, Al at 1.78 Å", "other_minima": [{"uncorrected_energy_over_this_in_hse06_ev": 0.29, "unpaired_electrons": 0}], "unpaired_electrons_tried_in_either_method": [0], "starts": {"HSE06": 2, "r²SCAN": 17}, "largest_force_ev_per_angstrom": 0.024, "relaxed_positions_of_atoms_that_moved_over_0.15_angstrom": {"Al6": [8.02, 6.18, 5.48], "Al23": [9.15, 6.91, 3.17], "O49": [8.08, 2.89, 4.89], "O59": [8.93, 5.29, 4.11], "O69": [7.65, 7.72, 6.25], "O98": [8.7, 8.71, 2.61], "H111": [7.74, 7.2, 4.04]}}]}